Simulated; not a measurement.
{"formula": "Rb4AuI2Br", "space_group": "P2/m", "property": "band gap", "method": {"name": "HSE06, without phonons or spin–orbit coupling, but for the values that name the coupling", "program": "dft", "known_error": "In our tests on 150 semiconductors to which it gave 1 to 4 eV, HSE06 missed the measured gap by 0.3 eV on average, and was up to about 1 eV too narrow in ionic ones."}, "notes": ["The change that spin–orbit coupling makes to the gap is from HSE06 made self-consistent with it.", "In our tests on 16 gaps under 4 eV, HSE06 with the coupling was 0.2 eV narrower than measured on average, and it can be 1 eV narrower in an ionic crystal.", "Coordinates of k are in the reciprocal axes of the conventional cell."], "values": {"band_gap_eV": 3.94, "gap_type": "direct", "valence_top_at": "zone-boundary point k = (0, 0.5, 0)", "conduction_bottom_at": "zone-boundary point k = (0, 0.5, 0)", "least_direct_gap_eV": 3.94, "band_gap_with_spin_orbit_eV": 3.87, "least_direct_gap_with_spin_orbit_eV": 3.87}, "structure": {"cell": {"a": 8.683, "b": 5.002, "c": 8.655, "beta": 109.45}, "sites": [["Rb", "2m", 0.2569, 0, 0.7673], ["Rb", "2n", 0.2459, 0.5, 0.2337], ["Au", "1a", 0, 0, 0], ["I", "1f", 0, 0.5, 0.5], ["I", "1g", 0.5, 0, 0.5], ["Br", "1e", 0.5, 0.5, 0]], "relaxed_in": "r²SCAN+rVV10", "starting_structure": "a calculated one from the Alexandria database"}, "ground_state": {"method": "r²SCAN+rVV10", "program": "dft", "energy_above_hull_meV_per_atom": 35, "band_gap_eV": 3.66, "band_gap_with_spin_orbit_eV": 3.52, "magnetic_order": "none"}, "notes_on_the_results": {"notes": ["The valence bands are as high at the zone-boundary point k = (0.5, 0.5, 0), to within 0.01 eV."]}, "run_times": {"this_property": ["HSE06 single point with band energies, 2 runs (8 atoms): 12 s (12 k-points, bands at 2 k-points) and 13 s (18 k-points, bands at 8 k-points) on 16 vCPUs.", "HSE06+SOC single point with band energies (8 atoms, 12 k-points, bands at 2 k-points): 29 s on 16 vCPUs (AMD EPYC).", "Together these used 14 vCPU-minutes."]}}